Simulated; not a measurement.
{"formula": "PbF4", "space_group": "I4/mmm", "property": "effective masses", "method": {"name": "r²SCAN+rVV10 without spin–orbit coupling or phonons, as the bare bands' conductivity masses, averaged over each edge's carriers at 300 K", "program": "The DFT code and BoltzTraP2 26.3.1", "known_error": "We have no test on bands as narrow as its holes', whose masses depend strongly on the functional, and whose real carriers often hop as small polarons, while in our tests the electrons' masses of 12 semiconductors were 8% off HSE06's."}, "notes": ["A carrier's mass is the harmonic mean over directions.", "The distance to the next band is the least at one k-point, among the states within 0.1 eV of the edge.", "Coordinates of k are in the reciprocal axes of the conventional cell.", "The remaining notes are on the crystal's structure and ground state.", "A real form can lie above another if it is made at high pressure or temperature. DFT can also misrank two forms, as r²SCAN puts rutile above anatase, and hcp Co above bcc.", "The gap of a halide in r²SCAN+rVV10 is typically 25 to 35% too narrow, by our tests."], "values": {"electron_mass_mₑ": 0.66, "electron_masses_by_direction_mₑ": {"in the ab plane": 0.64, "along c": 0.72}, "electron_density_of_states_mass_mₑ": 0.65, "effective_density_of_conduction_states_at_300_K_per_cm3": 1.3e+19, "conduction_bottom_at": "Γ", "distance_to_the_next_conduction_band_eV": "over 5", "hole_mass_mₑ": 6.7, "hole_masses_by_direction_mₑ": {"in the ab plane": 6.4, "along c": 7.3}, "hole_density_of_states_mass_mₑ": 13, "effective_density_of_valence_states_at_300_K_per_cm3": 1.2e+21, "valence_top_at": "zone-boundary point k = (0.5, 0.5, 0)", "distance_to_the_next_valence_band_eV": 0.0}, "structure": {"cell": {"a": 4.276, "c": 7.72}, "sites": [["Pb", "2a", 0, 0, 0], ["F", "4c", 0, 0.5, 0], ["F", "4e", 0, 0, 0.2555]], "relaxed_in": "r²SCAN+rVV10", "starting_structure": "a measured one from the Crystallography Open Database"}, "ground_state": {"method": "r²SCAN+rVV10", "program": "dft", "energy_above_hull_meV_per_atom": 33, "magnetic_order": "none"}, "notes_on_the_results": {"notes": ["Electrons, whose edge lies at Γ: 0.64 mₑ in the ab plane and 0.72 along c, with a harmonic mean of 0.66. Their density-of-states mass, with all bands and valleys, is 0.65 mₑ. At the edge's own wavevector, the next band lies 9.52 eV higher. Among the states within 0.1 eV of the edge, that vertical distance falls to about 9.23 eV.", "The remaining notes are on the crystal's structure and ground state.", "The crystal lies 33 meV per atom above another structure of this formula, one from OQMD in space group I4_1/amd."]}, "run_times": {"this_property": ["r²SCAN+rVV10 single point with band energies, 5 runs (5 atoms, 128 k-points): from 7 s (bands at 84 k-points) to 11 s (bands at 320 k-points) on 4 vCPUs (AMD EPYC), summing to 42 s.", "BoltzTraP2, band interpolation and Boltzmann transport (5 atoms, 5 bands, 468 irreducible k-points): 12 s on 4 vCPUs (AMD EPYC).", "Together these used 3.6 vCPU-minutes."]}}